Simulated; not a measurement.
{"formula": "ZnBeTe2", "space_group": "Pmn2_1", "property": "effective masses", "method": {"name": "r²SCAN+rVV10 without spin–orbit coupling or phonons, as the bare bands' conductivity masses, averaged over each edge's carriers at 300 K", "program": "The DFT code and BoltzTraP2 26.3.1", "known_error": "In our tests against HSE06 with spin–orbit coupling, r²SCAN's mean masses were 8% off for the electrons of 12 semiconductors and 13% off for the holes of nine, which were mostly too light."}, "notes": ["A carrier's mass is the harmonic mean over directions.", "The distance to the next band is the least at one k-point, among the states within 0.1 eV of the edge.", "Spin–orbit coupling on its heavy atoms can change the masses markedly.", "Coordinates of k are in the reciprocal axes of the conventional cell.", "The remaining notes are on the crystal's structure and ground state.", "The gap in r²SCAN+rVV10 is typically 20 to 30% too narrow, by our tests.", "With spin–orbit coupling a gap in r²SCAN+rVV10 is usually too narrow, so it needn't be nearer the real one than the gap without."], "structure": {"cell": {"a": 4.121, "b": 7.19, "c": 6.796}, "sites": [["Zn", "2a", 0, 0.0901, 0], ["Be", "2a", 0, 0.4222, 0.4972], ["Te", "2a", 0, 0.1013, 0.3837], ["Te", "2a", 0, 0.4316, 0.8623]], "relaxed_in": "r²SCAN+rVV10", "starting_structure": "a calculated one from the Alexandria database"}, "values": {"electron_mass_mₑ": 0.48, "electron_masses_by_direction_mₑ": {"along b": 0.25, "along a": 0.56, "along c": 2.5}, "electron_density_of_states_mass_mₑ": 1.4, "effective_density_of_conduction_states_at_300_K_per_cm3": 4e+19, "conduction_bottom_at": "near k = (0.48, 0.5, 0.01)", "distance_to_the_next_conduction_band_eV": 0.0, "hole_mass_mₑ": 0.47, "hole_masses_by_direction_mₑ": {"along a": 0.21, "along c": 1.1, "along b": 1.3}, "hole_density_of_states_mass_mₑ": 0.65, "effective_density_of_valence_states_at_300_K_per_cm3": 1.3e+19, "valence_top_at": "Γ", "distance_to_the_next_valence_band_eV": 0.11}, "ground_state": {"method": "r²SCAN+rVV10", "program": "dft", "energy_above_hull_meV_per_atom": 24, "magnetic_order": "none"}, "run_times": {"this_property": ["r²SCAN+rVV10 single point with band energies, 2 runs (8 atoms, 54 k-points): 6 s (bands at 1 k-point) and 10 s (bands at 60 k-points) on 4 vCPUs (AMD EPYC).", "r²SCAN+rVV10 single point with band energies, 5 runs (8 atoms, 54 k-points): from 9 s (bands at 242 k-points) to 14 s (bands at 254 k-points) on 16 vCPUs (AMD EPYC), summing to 58 s.", "BoltzTraP2, band interpolation and Boltzmann transport (8 atoms, 6 bands, 753 irreducible k-points): 22 s on 4 vCPUs (AMD EPYC).", "Together these used 18 vCPU-minutes."]}}